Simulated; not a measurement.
{"property": "core-level binding energies and their shifts (XPS)", "surface": "α-cristobalite SiO₂(101) with 4.9 single silanols per nm²", "species": "What this step leaves on the surface.", "step": "Ligand swap with a co-reactant, on α-cristobalite SiO₂(101) with 4.9 single silanols per nm²: first InCl₃ monomer binds at O–H and loses Cl as HCl; and in this step Sb(SiMe₃)₃ binds to the grafted group, whose Cl leaves with one SiMe₃", "equation": "O–InCl₂* + Sb(SiMe₃)₃ → O–InCl(Sb(SiMe₃)₂)* + SiMe₃Cl", "notation": "A star marks what is bound to the surface. The atoms before a grafted atom count the surface's hydrogens that its ligands have taken, and it may be bonded to more. SiMe₃ is trimethylsilyl.", "molecules": ["InCl₃, indium trichloride", "Sb(SiMe₃)₃, tris(trimethylsilyl)antimony"], "structure_from": "r²SCAN+rVV10 in our DFT code relaxed it, after a search with a learned potential. In that functional the step's energy is -1.30 eV, where a negative one is downhill. That doesn't show that the step occurs, and the product may have lower forms.", "series": ["Core levels after a step on α-cristobalite SiO₂(101) with 4.9 single silanols per nm²: first MCl₃ binds at O–H and loses Cl as HCl; and in this step Sb(SiMe₃)₃ binds to the grafted group, whose Cl leaves with one SiMe₃, changing the central atom M", "Core levels after a step on α-cristobalite SiO₂(101) with 4.9 single silanols per nm²: first InCl₃ monomer binds at O–H and loses Cl as HCl; and in this step a molecule binds to the grafted group, whose Cl leaves with one SiMe₃, changing the molecule"], "slab": "The slab was cut from the bulk crystal, with two sheets of tetrahedra. Its lowest layers are held at the bulk's places, and their cut bonds are capped with H. Its top was annealed with the learned potential PET-MAD-S 1.6, and r²SCAN+rVV10 then chose among several forms. Here its cell has 64 O, 34 Si, 33 H, In, Cl, Sb and 6 C in all, on 1.63 nm², which makes 0.61 of the added species per nm².", "definition": "A binding energy is the energy that takes one electron out of that atom's core shell, with the other electrons relaxed and the nuclei held, as in the main line of an X-ray photoelectron spectrum (XPS). It counts from the clean face's vacuum level, with the substrate's own lines held where they are on the clean face, as spectra are aligned in practice. A measured spectrum counts from the sample's Fermi level, and so lies several eV lower, so it's the distances between the lines here, the substrate's included, that compare with one. A shift is this line less the other, so that a positive one is a higher binding energy. Its initial-state part is the change in the depth of the shell's Kohn–Sham level without a hole, and its final-state part is the rest, which is negative where the hole is better screened. Satellites, multiplets and vibrations are left out.", "method": "Plane-wave PAW DFT in VASP 6.6.1, in r²SCAN, HSE06 and PBEsol, all on that one structure, with a cutoff of 450 eV, real-space projectors, Gaussian smearing of 0.05 eV, the Γ point, and the Coulomb kernel cut off across the vacuum. The PAW files are O, Si_GW, H, In_d, Cl_GW, Sb_d_GW and C. Each energy is the difference of two self-consistent total energies, with and without the hole (ΔSCF). The hole is spherical and has no spin, and the rest of the core is frozen. The runs have no spin. The electron leaves the slab. Our own classical correction turns the thin slab, with a hole in every cell, into a thick solid with one hole. It treats the hole as a charge in a layered dielectric (after Komsa and Pasquarello, Phys. Rev. Lett. 110, 095505, 2013), whose permittivity is the slab's own answer to a field in r²SCAN. With a hole the bands' fillings are held, with few or no empty bands, so VASP's warnings of too few bands and of their order are expected. The energy is minimised until a step gains under 3 meV, or for at most 16 steps (twice, if those still gain over 30), in PBEsol from the ground state's orbitals, and then in each other functional from the last one's. That aims at the state which grows out of the ground state, though where the hole pulls an empty level down, electrons can drift into it. Charges are Bader's, from critic2, and count the hole's own. They're only a rough guide to a shift, since a hole makes its atom's basin swell, and the border between two atoms of one element moves easily. So a species' gain of Bader electrons overstates what the hole draws from the slab, most of all where its atom is bonded to the surface. A bond here is a distance within about 0.4 Å of the sum of two covalent radii. For H that is 0.3 Å, so a line's fragment may be named without an H that bridges to the surface.", "scale": "The calculation gives only differences, so each functional is made to match one measured line of each element, which no shift depends on: In 3d5/2 at 443.9 eV from the Fermi level in indium (as given by the X-Ray Data Booklet), with HSE06 made to match r²SCAN on InMe3 gas instead; Sb 3d5/2 at 528.2 eV from the Fermi level in antimony (as given by the X-Ray Data Booklet), with HSE06 made to match r²SCAN on SbH3 gas instead; Si 2p3/2 at 107.1 eV in SiH4 gas (our estimate from the 107.3 eV that Ozaki et al., 2016 give for Si 2p, which we take for the doublet's centre); Cl 2p3/2 at 207.39 eV in HCl gas (as given by Beach, 1985); C 1s at 290.84 eV in CH4 gas (as given by Wang and Chong, 2025); O 1s at 539.9 eV in H2O gas (as given by Ozaki et al., 2016). ", "known_errors": "Our lab check was on OH, water and small molecules on oxides, half of them on TiO₂. r²SCAN missed 14 measured shifts between two lines of one element in one sample by 0.30 eV on average, or 11% of their mean size (HSE06 by 0.31 eV and PBEsol by 0.29 eV), and by 1.1 at most, and had the right sign in 14 of the 14 of 0.2 eV or more. It missed 4 distances between lines of unlike elements by 0.34 eV on average, or 0.16% (HSE06 by 0.26 eV and PBEsol by 0.53 eV), and by 0.5 at most. That met our own marks. It had no case like this one, with such a species on this sort of substrate, so these values' errors may be larger. The scale of In and Sb is set in a metallic crystal, and carries over to other materials less well. On such scales r²SCAN's binding energies of gases were off from measurements by -0.1 to +0.1 eV for Sn, -1.2 to -0.3 eV for Ti, -1.1 to -0.3 eV for Cr, +0.3 to +0.4 eV for Fe and +0.2 to +0.9 eV for Co (at most 0.3%), and no other element was tested. A distance between such a line and another element's has that error too, and shifts between like compounds should be surer. On the molecules by which we chose the PAW files, r²SCAN's shifts differed on average from those of all-electron PySCF, whose whole core relaxes, by 0.04 eV for In (2%; 3 molecules; 0.08 eV in the final-state part alone), 0.01 eV for Sb (0%; 3 molecules; 0.03 eV in the final-state part alone), 0.18 eV for Si (7%; 6 molecules; 0.11 eV in the final-state part alone), 0.09 eV for Cl (3%; 7 molecules; 0.03 eV in the final-state part alone), 0.05 eV for C (1%; 10 molecules; 0.03 eV in the final-state part alone) and 0.03 eV for O (2%; 8 molecules; 0.05 eV in the final-state part alone). In tests on a few insulators and semiconductors, a line moved by 0.03 eV on average and 0.16 at most with the holes twice as far apart, at the same coverage (21 holes, in PBEsol); by 0.03 eV on average and 0.10 at most with a thicker slab (9 holes, in PBEsol); by 0.01 eV on average and 0.08 at most with a finer k-mesh (15 holes, in PBEsol); by 0.03 eV on average and 0.13 at most with a cutoff of 600 eV and exact projectors (9 holes, in r²SCAN). Between our thin slabs of one compound, the distance of the substrate's own lines from each other varies by up to about 0.4 eV (0.7 in SrTiO₃). No shift of a surface species from a free molecule was checked against measurements, and such a one also has the error of the face's vacuum level. The lines are for this coverage, and include the field of the species in the other cells. In three PBEsol tests outside metals, a quarter of the coverage moved a line by 0.14 to 0.37 eV, or 14 to 27% of the species' change to the vacuum level. A line also depends on its structure: bonds 0.02 Å shorter moved one molecule's Hf 4f by 0.22 eV.", "substrate": {"about": "Its own lines are of a hole on one atom near the clean slab's middle, which is only 4 Å under its outermost atoms, moved by their initial-state shifts to the mean of that element's atoms there.", "binding_energy_eV": {"Si 2p3/2": {"r²SCAN": 108.64, "HSE06": 108.69, "PBEsol": 108.4}, "O 1s": {"r²SCAN": 537.97, "HSE06": 537.95, "PBEsol": 537.94}}, "electronic_permittivity_in_the_slab's_middle_in_r²SCAN": 2.2, "change_of_the_vacuum_level_from_the_clean_face's_in_r²SCAN_eV": -0.62}, "lines": [{"line": "In 3d5/2", "atom": "In1", "which_is": "In in C6H18ClInSbSi2, bonded to Cl and Sb, and to 2 O of the surface", "atoms_like_it_with_itself": 1, "bond_lengths_ang": {"Cl": [2.39], "Sb": [2.72], "surface O": [2.03, 2.33]}, "height_over_the_clean_face's_outermost_heavy_atom_ang": 1.1, "doubt": "Its energy was slow to settle, probably as electrons drifted into a level that the hole pulls down. So every functional's value may include some or all of that transfer, and a measured line may be split, or lie higher. ", "binding_energy_eV": {"r²SCAN": 450.79, "HSE06": 450.81, "PBEsol": 450.7}, "shifts": [{"from": "free InCl3's In bonded to 3 Cl", "eV": {"r²SCAN": -2.5, "HSE06": -2.53, "PBEsol": -2.45}, "initial-state_part_in_r²SCAN_eV": -1.22, "final-state_part_in_r²SCAN_eV": -1.28}], "in_r²SCAN": {"bader_charge_without_and_with_the_hole_e": [1.3, 1.58], "species'_gain_of_bader_electrons_with_the_hole": 0.17, "correction_for_the_hole's_images_already_included_eV": 2.27}}, {"line": "Sb 3d5/2", "atom": "Sb2", "which_is": "Sb in C6H18ClInSbSi2, bonded to 2 Si and In", "atoms_like_it_with_itself": 1, "bond_lengths_ang": {"Si": [2.59, 2.62], "In": [2.72]}, "height_over_the_clean_face's_outermost_heavy_atom_ang": 2.4, "doubt": "Its energy was slow to settle, probably as electrons drifted into a level that the hole pulls down. So every functional's value may include some or all of that transfer, and a measured line may be split, or lie higher. ", "binding_energy_eV": {"r²SCAN": 533.57, "HSE06": 533.62, "PBEsol": 533.68}, "shifts": [{"from": "free Sb(SiMe3)3's Sb bonded to 3 Si", "eV": {"r²SCAN": 0.62, "HSE06": 0.63, "PBEsol": 0.63}, "initial-state_part_in_r²SCAN_eV": 1.27, "final-state_part_in_r²SCAN_eV": -0.65}], "in_r²SCAN": {"bader_charge_without_and_with_the_hole_e": [-0.43, -0.61], "species'_gain_of_bader_electrons_with_the_hole": 0.14, "correction_for_the_hole's_images_already_included_eV": 2.33}}, {"line": "Si 2p3/2", "atom": "Si3", "which_is": "Si in C6H18ClInSbSi2, bonded to 3 C and Sb", "atoms_like_it_with_itself": 2, "bond_lengths_ang": {"C": [1.86, 1.87, 1.87], "Sb": [2.62]}, "height_over_the_clean_face's_outermost_heavy_atom_ang": 2.7, "doubt": "Its energy was slow to settle, probably as electrons drifted into a level that the hole pulls down. So every functional's value may include some or all of that transfer, and a measured line may be split, or lie higher. ", "binding_energy_eV": {"r²SCAN": 105.66, "HSE06": 105.69, "PBEsol": 105.74}, "shifts": [{"from": "the substrate's own line", "eV": {"r²SCAN": -2.98, "HSE06": -3.0, "PBEsol": -2.66}, "initial-state_part_in_r²SCAN_eV": -1.86, "final-state_part_in_r²SCAN_eV": -1.12}, {"from": "free Sb(SiMe3)3's Si bonded to 3 C and Sb", "eV": {"r²SCAN": 0.31, "HSE06": 0.31, "PBEsol": 0.34}, "initial-state_part_in_r²SCAN_eV": 0.82, "final-state_part_in_r²SCAN_eV": -0.51}], "in_r²SCAN": {"bader_charge_without_and_with_the_hole_e": [2.29, 1.22], "species'_gain_of_bader_electrons_with_the_hole": 0.09, "correction_for_the_hole's_images_already_included_eV": 2.33}}, {"line": "Cl 2p3/2", "atom": "Cl4", "which_is": "Cl in C6H18ClInSbSi2, bonded to In", "atoms_like_it_with_itself": 1, "bond_lengths_ang": {"In": [2.39]}, "hydrogen_bonds": ["accepted from O, 2.19 Å from the H"], "height_over_the_clean_face's_outermost_heavy_atom_ang": 1.9, "doubt": "Its energy was slow to settle, probably as electrons drifted into a level that the hole pulls down. So every functional's value may include some or all of that transfer, and a measured line may be split, or lie higher. ", "binding_energy_eV": {"r²SCAN": 204.39, "HSE06": 204.38, "PBEsol": 204.42}, "shifts": [{"from": "free InCl3's Cl bonded to In", "eV": {"r²SCAN": -1.53, "HSE06": -1.55, "PBEsol": -1.54}, "initial-state_part_in_r²SCAN_eV": -0.62, "final-state_part_in_r²SCAN_eV": -0.91}], "in_r²SCAN": {"bader_charge_without_and_with_the_hole_e": [-0.63, 0.07], "species'_gain_of_bader_electrons_with_the_hole": 0.12, "correction_for_the_hole's_images_already_included_eV": 2.28}}, {"line": "C 1s", "atom": "C5", "which_is": "C in C6H18ClInSbSi2, bonded to 3 H and Si", "atoms_like_it_with_itself": 6, "bond_lengths_ang": {"H": [1.09, 1.09, 1.09], "Si": [1.87]}, "height_over_the_clean_face's_outermost_heavy_atom_ang": 5.3, "doubt": "Its energy was slow to settle, probably as electrons drifted into a level that the hole pulls down. So every functional's value may include some or all of that transfer, and a measured line may be split, or lie higher. ", "binding_energy_eV": {"r²SCAN": 289.74, "HSE06": 289.76, "PBEsol": 289.81}, "shifts": [{"from": "free Sb(SiMe3)3's C bonded to 3 H and Si", "eV": {"r²SCAN": 0.22, "HSE06": 0.22, "PBEsol": 0.24}, "initial-state_part_in_r²SCAN_eV": 0.71, "final-state_part_in_r²SCAN_eV": -0.49}], "in_r²SCAN": {"bader_charge_without_and_with_the_hole_e": [-0.76, -1.4], "species'_gain_of_bader_electrons_with_the_hole": 0.09, "range_of_the_like_atoms'_initial-state_shifts_from_this_one_eV": [-0.38, 0.06], "correction_for_the_hole's_images_already_included_eV": 2.48}}, {"line": "O 1s", "atom": "O6", "which_is": "surface O bonded to H and Si, and to In of the species", "atoms_like_it_with_itself": 1, "bond_lengths_ang": {"H": [0.98], "Si": [1.67], "species In": [2.33]}, "hydrogen_bonds": ["donated to O, 2.17 Å from the H"], "height_over_the_clean_face's_outermost_heavy_atom_ang": -0.1, "doubt": "Its energy was slow to settle, probably as electrons drifted into a level that the hole pulls down. So every functional's value may include some or all of that transfer, and a measured line may be split, or lie higher. ", "binding_energy_eV": {"r²SCAN": 539.14, "HSE06": 539.15, "PBEsol": 539.03}, "shifts": [{"from": "the substrate's own line", "eV": {"r²SCAN": 1.17, "HSE06": 1.19, "PBEsol": 1.09}, "initial-state_part_in_r²SCAN_eV": 1.29, "final-state_part_in_r²SCAN_eV": -0.12}], "in_r²SCAN": {"bader_charge_without_and_with_the_hole_e": [-1.47, -0.92], "correction_for_the_hole's_images_already_included_eV": 2.18}}, {"line": "O 1s", "atom": "O7", "which_is": "surface O bonded to Si, and to In of the species", "atoms_like_it_with_itself": 1, "bond_lengths_ang": {"Si": [1.59], "species In": [2.03]}, "height_over_the_clean_face's_outermost_heavy_atom_ang": -0.4, "doubt": "Its energy was slow to settle, probably as electrons drifted into a level that the hole pulls down. So every functional's value may include some or all of that transfer, and a measured line may be split, or lie higher. ", "binding_energy_eV": {"r²SCAN": 536.04, "HSE06": 536.0, "PBEsol": 536.09}, "shifts": [{"from": "the substrate's own line", "eV": {"r²SCAN": -1.93, "HSE06": -1.96, "PBEsol": -1.86}, "initial-state_part_in_r²SCAN_eV": -1.05, "final-state_part_in_r²SCAN_eV": -0.88}], "in_r²SCAN": {"bader_charge_without_and_with_the_hole_e": [-1.48, -0.85], "correction_for_the_hole's_images_already_included_eV": 2.18}}], "agreement_of_the_functionals": {"shifts_whose_sign_they_agree_on": 8, "shifts_whose_sign_they_disagree_on": 0, "their_mean_span": "0.08 eV, or 6% of the shifts' mean size"}, "clean_face's_top_atoms'_binding_energies_in_r²SCAN_eV": ["O bonded to H and Si, 0.3 Å deep: 538.52", "Si bonded to 4 O, 1.4 Å deep: 108.74", "O bonded to 2 Si, 1.3 Å deep: 538.13", "Si bonded to 4 O, 1.8 Å deep: 108.64", "O bonded to 2 Si, 1.9 Å deep: 538.04", "Si bonded to 4 O, 2.3 Å deep: 108.73", "O bonded to 2 Si, 2.9 Å deep: 537.98", "Si bonded to 4 O, 2.9 Å deep: 108.63"], "structure": {"about": "In Å, with z along the outward normal. The atoms with lines are numbered, and the rest of the species and the slab's nearest atoms follow.", "cell_ang": [[12.857, 0.0, 0.0], [-2.052, 12.692, 0.0], [0.0, 0.0, 25.0]], "atoms": ["In1 0.00 0.00 0.00", "Sb2 -0.07 -2.39 1.30", "Si3 -2.63 -1.95 1.63", "Cl4 0.20 2.23 0.84", "C5 -0.17 0.07 4.16", "O6 2.01 0.19 -1.15", "O7 -1.39 0.19 -1.47", "C 2.58 -0.68 3.06", "Si 0.87 -1.33 3.47", "C 0.99 -2.71 4.74", "H 3.09 -0.34 3.97", "H 3.20 -1.45 2.60", "H 2.53 0.16 2.37", "H 0.00 -3.10 4.98", "H 1.60 -3.53 4.37", "H 1.44 -2.33 5.66", "H 0.30 0.45 5.07", "H -0.23 0.90 3.45", "H -1.18 -0.25 4.41", "C -3.06 -0.13 1.63", "C -3.52 -2.80 0.23", "C -3.09 -2.73 3.27", "H -2.93 0.30 0.63", "H -4.11 -0.02 1.90", "H -2.47 0.46 2.33", "H -4.60 -2.64 0.32", "H -3.21 -2.40 -0.74", "H -3.33 -3.88 0.23", "H -4.17 -2.63 3.43", "H -2.59 -2.26 4.11", "H -2.85 -3.80 3.29", "H 2.39 -0.71 -1.18", "Si -1.58 -0.53 -2.88", "Si 2.27 1.05 -2.56", "H -1.28 3.17 -0.48", "O -3.50 -6.04 -1.10", "O 2.50 -0.07 -3.69", "O -1.03 0.47 -4.05", "O 0.92 1.87 -2.85", "O -0.75 -1.93 -2.96", "O -3.11 -0.95 -3.21", "O 3.52 2.05 -2.42", "O 5.89 -2.78 -0.99", "H 1.70 -3.14 -0.75", "O -1.90 -4.30 -2.42", "O 2.22 -2.85 -1.50", "Si -3.17 -5.29 -2.51", "H 5.64 -3.71 -0.96", "O -1.92 3.67 -1.01", "O -4.48 -4.41 -2.85", "Si -0.26 1.90 -3.97", "O 7.24 -1.05 -2.42", "H -3.20 -6.96 -1.01", "O 4.65 -1.27 -2.82", "Si 3.53 -1.29 -3.98"]}, "run_times": ["the ground state of a slab in VASP, in PBEsol and then r²SCAN and then HSE06, with its answer to a field (140 atoms): 3,728 s on 16 vCPUs (AMD EPYC).", "a core hole of a slab in VASP, in PBEsol and then r²SCAN and then HSE06, 7 runs (140 atoms): 1,571 to 4,675 s each on 16 vCPUs (AMD EPYC, Intel Xeon)."]}